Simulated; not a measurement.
{"step": "CH3* → CH2* + H*", "covered_by": "CH3*, 8 in the cell, or 6.8 a nm²", "face": "CoSi(100)", "about": "Part of a network of reactions for the thermal atomic layer deposition of CoSi on itself. The slab was cut from the crystal at rev-vdW-DF2's lattice (a = 4.419 Å), and is 7.5 Å thick, with its lowest 50% of atoms held and Co and Si outermost. In rev-vdW-DF2 it had the lowest surface energy, by only 1 to 3%, of 29 endings of 6 low-index faces that aren't polar, each in its smallest cell, at chemical potentials midway between those of the film's equilibria with its two neighbouring solids. In rev-vdW-DF2's tests of this slab with Cl, CO and an adatom, a finer k-mesh than the energies' moved an energy of adsorption by up to 0.008 eV (0.5%), a wider cell (where the site was the same) by 0.005 eV (0.3%), and more held layers by 0.01 eV (0.7%), where the percentages are of those energies' mean size. The clean slab has no moment in rev-vdW-DF2, but r²SCAN+rVV10 has a magnetic state that is 20 meV an atom lower, which isn't used.", "method": "Plane-wave PAW DFT in our DFT code. rev-vdW-DF2 made the structures and vibrations, from starts that learned potentials proposed, and r²SCAN+rVV10, optB88-vdW and RPBE are single points on those structures. optB88-vdW is close kin to rev-vdW-DF2, so their agreement shows little. RPBE has no dispersion, so it binds large fragments too weakly, to the slab and to each other. A star marks what is adsorbed. Energies are electronic, with no zero-point energy unless they say so. PET-MAD ran with D3 dispersion. The slab is Co48Si48, with its lowest 48 atoms held, in a cell of 1.17 nm² by 22.5 Å, with a dipole correction. Its k-mesh is 2×2 shifted for structures and 3×3 for energies, which are extrapolated from a Gaussian smearing of 0.2 eV. Each energy had a search for lower electronic states. rev-vdW-DF2's also tested for a magnet, and the other methods have spin only where it found one. In a bond or a structure the slab's atoms are marked (s) and the layer's (l), and z is from the slab's highest atom under the layer alone. Atoms count as bonded within 1.22 times the sum of their covalent radii plus 0.1 Å, and hollows of different stacking aren't told apart. Wavenumbers are with the slab held still, so by the reduced mass the stretch of a bond to one of its atoms is too low, by up to about half where that atom is much the lighter. The layer is held still too, so the stretch of a heavy atom's bond to one of its light atoms can be several times too low. The layer's copies are spectators, and whatever the equation names is added to them. Every structure has that same count, which stay whole on the slab but are arranged anew, and its energy is taken against the layer alone, as its own search arranged it, which needn't be the lowest way. What is added can squeeze the spectators into the rest of a small cell, which can cost more than on a wide face at this coverage. Only a metal atom that is added, bare or in a complex, may bond to spectators, and not if one of its ligands is their like. Any other bond to one counts as another species, and so as another step. Whether such a layer would form, or last at a process's temperature, isn't tested here. Each reactant and product is at its lowest found, in a cell of its own with the whole layer.", "the_layer_alone_in_rev-vdW-DF2": {"copies_by_their_bonds": {"C to 1 Co and 1 Si; H to 1 Co": 4, "C to 1 Co": 2, "C to 1 Si": 2}}, "search": "The learned potential PET-MAD began 18 scans and 40 guesses with the bonds half made, tried tops in 64 further arrangements of the spectators, and refined the lowest. DFT tried 3 of its lowest paths, and a lower one may exist. Moves between sites, of the spectators too, are taken to be faster than the step.", "known_errors": ["Against 15 barriers of small molecules on Ru, Rh, Ir and NiAl, derived from measurements (three are those of functionals that match molecular beams, one of them RPBE), the mean absolute error was 0.41 eV (46% of the mean size) in rev-vdW-DF2, 0.50 (55%) in r²SCAN+rVV10, 0.35 (39%) in optB88-vdW and 0.16 (18%) in RPBE. On average rev-vdW-DF2 put the 7 from the gas 0.56 eV (77%) too low, the 5 splittings on the surface 0.29 eV (31%) too low and the 3 recombinations 0.28 eV (22%) too high. In rev-vdW-DF2, 29 differences between them of over 0.2 eV (0.87 on average) were 58% off, and 86% had the right sign. So rev-vdW-DF2 missed our pass mark (0.2 eV and 25%, with differences under 50% off and 85% right in sign). RPBE met it. Trends between faces are barely tested. No measured case had a halogen, a precursor or a large ligand, or was on Mo or a silicide.", "That check is of clean faces. Among spectators only two values were checked, water's binding among O on Ru and CO's barrier to burning among O on Rh (with 0.44 of a layer, against the measured 0.5), and the mean absolute error was 0.18 eV (20% of the mean size) in rev-vdW-DF2, 0.33 (37%) in r²SCAN+rVV10, 0.18 (21%) in optB88-vdW and 0.27 (30%) in RPBE. These are too few for a pass.", "A lower arrangement may exist. A fragment that is no step's reactant has seldom had such a start.", "Of 161 random states and tops on covered faces, a search twice as long from another seed found one lower by over 0.1 eV for 29 (18%), by 1.12 eV at most, and only a higher one for 25. It found one for 1 of the 2 that had none.", "In 14 random cases with no spin in the narrower cells, VASP's r²SCAN+rVV10 gave the saddles' heights over their two ends within 0.008 eV of this program's on average (1.0% of their mean size), and 0.04 eV at worst."], "outcome": "The top is a saddle that was converged on DFT's forces, with a negative curvature along its mode. DFT relaxations from its two sides gave the structures before and after it. Those could stop at 0.05 eV/Å, so either may be a shelf and no true minimum.", "top_above_the_reactants_eV": {"covered": {"rev-vdW-DF2": 0.43, "r²SCAN+rVV10": 0.44, "optB88-vdW": 0.46, "RPBE": 0.53, "range": "0.10 eV, 22% of their mean size (0.03 eV without RPBE)"}, "clean": {"rev-vdW-DF2": 0.5, "r²SCAN+rVV10": 0.57, "optB88-vdW": 0.53, "RPBE": 0.57}}, "top_above_the_products_eV": {"covered": {"rev-vdW-DF2": 0.1, "r²SCAN+rVV10": 0.13, "optB88-vdW": 0.09, "RPBE": 0.14, "range": "0.05 eV, 43% of their mean size (0.04 eV without RPBE)"}, "clean": {"rev-vdW-DF2": 0.05, "r²SCAN+rVV10": 0.04, "optB88-vdW": 0.08, "RPBE": 0.06}}, "reaction_energy_eV": {"covered": {"rev-vdW-DF2": 0.33, "r²SCAN+rVV10": 0.31, "optB88-vdW": 0.37, "RPBE": 0.4, "range": "0.09 eV, 26% of their mean size (0.06 eV without RPBE)", "signs": "agree"}, "clean": {"rev-vdW-DF2": 0.46, "r²SCAN+rVV10": 0.53, "optB88-vdW": 0.46, "RPBE": 0.51}}, "rise_of_the_top_from_the_clean_face_eV": {"rev-vdW-DF2": 0.7, "r²SCAN+rVV10": 0.81, "optB88-vdW": 0.61, "RPBE": 0.92, "range": "0.31 eV, 41% of their mean size (0.20 eV without RPBE)", "signs": "agree"}, "rates": {"about": "By transition-state theory, at kT/h over the highest in free energy of the top and the two sides, with no tunnelling, diffusion or count of equivalent paths. Where two fragments meet, a constant is per site, and is to be multiplied by both coverages. The adsorbate's atoms vibrate harmonically on a rigid slab, with imaginary modes and those under 50 cm⁻¹ raised to that, which understates the entropy of what is loosely bound. They leave out the layer's own vibrations and the entropy of its arrangements.", "°C": [200, 300, 400], "forward": {"rev-vdW-DF2_zero_point_change_to_the_top_eV": -0.1, "rev-vdW-DF2_prefactor_over_the_top_at_300_°C_per_s": "5.5e+12", "log10_rate_constant_per_s": {"rev-vdW-DF2": [9.1, 9.8, 10.3], "r²SCAN+rVV10": [9.0, 9.7, 10.2], "optB88-vdW": [8.8, 9.6, 10.1], "RPBE": [8.1, 8.9, 9.5], "range": [1.0, 0.9, 0.8], "range_without_RPBE": [0.3, 0.2, 0.2]}}, "backward": {"rev-vdW-DF2_zero_point_change_to_the_top_eV": 0.02, "rev-vdW-DF2_prefactor_over_the_top_at_300_°C_per_s": "7.8e+12", "log10_rate_constant_per_s": {"rev-vdW-DF2": [11.6, 11.8, 12.0], "r²SCAN+rVV10": [11.3, 11.6, 11.8], "optB88-vdW": [11.7, 12.0, 12.1], "RPBE": [11.2, 11.5, 11.8], "range": [0.5, 0.5, 0.3], "range_without_RPBE": [0.4, 0.4, 0.3]}}}, "in_rev-vdW-DF2": {"apart": {"CH3*": "C to 1 Co and 1 Si; H to 1 Co", "CH2*": "C to 1 Co and 1 Si", "H*": "H to 2 Co"}, "along_the_path": {"before": {"eV_against_the_top_on_the_structures_mesh": -0.41, "parting_C1–H2_Å": 1.16, "bonded": "C to 1 Co and 1 Si; H to 1 Co"}, "top": {"eV_against_the_top_on_the_structures_mesh": 0.0, "parting_C1–H2_Å": 1.79, "bonded": "C to 1 Co and 1 Si; H to 1 Co"}, "after": {"eV_against_the_top_on_the_structures_mesh": -0.01, "parting_C1–H2_Å": 2.03, "bonded": "C to 1 Co and 1 Si; H to 1 Co"}}, "at_the_top": {"bonds_to_the_slab_Å": {"C1–Si(s)": [1.85], "C1–Co(s)": [2.06], "H2–Co(s)": [1.47]}, "own_bonds_Å": {"C1–H3": 1.09, "C1–H4": 1.1}, "bader_charge_e": -0.89, "bader_charges_e": {"C1": -0.87, "H2": -0.08, "H3": 0.04, "H4": 0.03}, "work_function_eV": {"the_layer_alone": 4.32, "with_it": 4.51}, "wavenumbers_cm-1": "408i 233 393 409 606 688 848 949 1355 2030 3003 3074", "to_the_nearest_spectators_Å": ["H3–H(l) 2.05", "H4–H(l) 2.09", "H2–H(l) 2.32"], "structure_Å": "C1 0.00 0.00 1.31; H2 -0.60 1.68 1.15; H3 -0.89 -0.35 1.84; H4 0.76 0.34 2.03; Si(s) 0.65 -0.93 -0.15; Co(s) -0.38 1.29 -0.26; H(l) -2.32 -1.80 2.04; H(l) 2.69 -0.46 1.92; H(l) 0.14 3.75 1.90"}}, "run_times": ["a search for a fragment's layers with the learned potential PET-MAD (168 atoms): 8,293 s on 16 vCPUs (AMD EPYC).", "anneals by molecular dynamics, and relaxations with a learned potential, and not DFT (128 atoms): 125 s on one shared H100.", "relaxations with a learned potential, and not DFT (128 atoms): 2 s on one shared H100.", "rev-vdW-DF2 relaxation of a slab in our DFT code, 4 runs (128 atoms): 115 to 159 s each on 16 vCPUs (AMD EPYC).", "rev-vdW-DF2 single point on a slab in our DFT code, with a search for lower electronic states, 4 runs (128 to 132 atoms): 31 to 1,154 s each on 16 vCPUs (AMD EPYC, Intel Xeon).", "a search for a fragment's poses with the learned potential PET-MAD (100 atoms): 134 s on 16 vCPUs (AMD EPYC).", "a search for a step's saddles with the learned potential PET-MAD, 2 runs (100 to 132 atoms): 1,145 to 1,274 s each on 16 vCPUs (AMD EPYC, Intel Xeon).", "a search for a fragment's poses among spectators with the learned potential PET-MAD (132 atoms): 469 s on 16 vCPUs (AMD EPYC).", "rev-vdW-DF2 search for a saddle and its ends in our DFT code, with the learned potential PET-MAD choosing the steps (132 atoms): 1,289 s on 16 vCPUs (Intel Xeon).", "r²SCAN+rVV10 single point on a slab in our DFT code, with a search for lower electronic states, 2 runs (128 to 132 atoms): 143 to 210 s each on 16 vCPUs (AMD EPYC).", "optB88-vdW single point on a slab in our DFT code, with a search for lower electronic states, 2 runs (128 to 132 atoms): 58 to 61 s each on 16 vCPUs (AMD EPYC).", "RPBE single point on a slab in our DFT code, with a search for lower electronic states, 2 runs (128 to 132 atoms): 62 to 74 s each on 16 vCPUs (AMD EPYC, Intel Xeon).", "rev-vdW-DF2 force constants of an adsorbate by finite differences in our DFT code (132 atoms): 456 s on 16 vCPUs (AMD EPYC)."]}